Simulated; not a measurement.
{"formula": "K3OsBr2F6", "space_group": "C2/m", "property": "effective masses", "method": {"name": "r²SCAN without spin–orbit coupling or phonons, as the bare bands' conductivity masses, averaged over each edge's carriers at 300 K", "program": "Our DFT code and BoltzTraP2 26.3.1"}, "notes": ["A carrier's mass is the harmonic mean over directions.", "The distance to the next band is the least at one k-point, among the states within 0.1 eV of the edge.", "Spin–orbit coupling on its heavy atoms can change the masses markedly.", "The moments are held in their order, which a real crystal may have lost at 300 K. Another order, even of nearly the same energy, can halve or double a heavy mass.", "Values are capped at 50 mₑ. A heavier mass is only rough, and the interpolation's noise can make it far too light.", "The remaining notes are on the crystal's structure and ground state.", "With spin–orbit coupling a gap in r²SCAN is usually too narrow, so it needn't be nearer the real one than the gap without.", "The magnetic orders were compared without spin–orbit coupling, which is strong on Os, and can change which is lowest.", "r²SCAN can choose the wrong magnetic order, or give one to a crystal that really has none."], "caution": "Some of these results are doubtful; see the notes after them.", "structure": {"cell": {"a": 15.788, "b": 7.657, "c": 4.977, "beta": 93.73}, "sites": [["K", "2a", 0, 0, 0], ["K", "4f", 0.25, 0.25, 0.5], ["Os", "2d", 0, 0.5, 0.5], ["Br", "4i", 0.1973, 0, 0.9955], ["F", "4i", 0.3857, 0, 0.5983], ["F", "8j", 0.0296, 0.3204, 0.7482]], "relaxed_in": "r²SCAN", "starting_structure": "a calculated one from the Alexandria database"}, "values": {"electron_mass_mₑ": "over 50", "electron_masses_by_direction_mₑ": {"along a": "over 50", "along b": "over 50", "normal to the ab plane": "over 50"}, "electron_density_of_states_mass_mₑ": 29, "effective_density_of_conduction_states_at_300_K_per_cm3": 3.9e+21, "distance_to_the_next_conduction_band_of_its_spin_eV": 0.03, "hole_mass_mₑ": 4.6, "hole_masses_by_direction_mₑ": {"along b": 2.0, "along c": 7.5, "normal to the bc plane": "over 50"}, "hole_density_of_states_mass_mₑ": 5.6, "effective_density_of_valence_states_at_300_K_per_cm3": 3.4e+20, "distance_to_the_next_valence_band_of_its_spin_eV": 0.0}, "ground_state": {"method": "r²SCAN", "program": "our DFT code", "energy_above_hull_meV_per_atom": 63, "magnetic_order": "antiferromagnetic"}, "repeats": [{"of": "a calculation of effective masses", "report": ["Carrier masses, on the structure that our DFT code relaxed, by BoltzTraP2 on VASP's bands in r²SCAN without spin–orbit coupling, whose gap is 1.32 eV. They are averaged over the carriers in all of a band edge's valleys at 300 K, with one relaxation time. The figures below are only a guide, and don't count as a repeat, whether they agree or not.", "Electrons: 1300 mₑ along a, 1600 along b and 27000 normal to the ab plane, with a harmonic mean of 2100. Their density-of-states mass, with all bands and valleys, is 28.2 mₑ. At the edge's own wavevector, the next band of its spin lies 0.04 eV higher. Among the states within 0.1 eV of the edge, that vertical distance is no smaller.", "Holes: 1.97 mₑ along b, 7.52 along c and 170 normal to the bc plane, with a harmonic mean of 4.65. Their density-of-states mass, with all bands and valleys, is 5.68 mₑ. At the edge's own wavevector, the next band of its spin lies 0.13 eV lower. Among the states within 0.1 eV of the edge, that vertical distance falls to zero.", "A mass over 50 mₑ is only rough, and the interpolation's noise can make it far too light.", "The magnetic cell is twice as large as the crystal's primitive cell. That folds the bands, so the next band can be the same one, brought from another wavevector.", "The interpolation failed this tool's checks on a uniform k-mesh of 120 points, so these masses are from one of 240, with any finer points near the band edges.", "Each run chooses its own uniform k-mesh, which here has 240 points, so part of any difference from another run may be the mesh's.", "VASP's mean masses are over 50 mₑ for electrons and 4.65 for holes. These masses aren't settled, since they fail this tool's usual checks: the electrons' interpolated slopes are too far from the calculated ones."], "run_times": {"this_calculation": ["BoltzTraP2, band interpolation and Boltzmann transport, 2 runs (24 atoms, 14 bands): 6 s (347 irreducible k-points) and 12 s (1,153 irreducible k-points) on 4 vCPUs (AMD EPYC)."]}}], "notes_on_the_results": {"notes": ["Electrons: 1100 mₑ along a, 1600 along b and 28000 normal to the ab plane, with a harmonic mean of 1900. Their density-of-states mass, with all bands and valleys, is 29.0 mₑ. At the edge's own wavevector, the next band of its spin lies 0.03 eV higher. Among the states within 0.1 eV of the edge, that vertical distance is no smaller.", "Holes: 1.97 mₑ along b, 7.47 along c and 150 normal to the bc plane, with a harmonic mean of 4.64. Their density-of-states mass, with all bands and valleys, is 5.63 mₑ. At the edge's own wavevector, the next band of its spin lies 0.13 eV lower. Among the states within 0.1 eV of the edge, that vertical distance falls to zero.", "The magnetic cell is twice as large as the crystal's primitive cell. That folds the bands, so the next band can be the same one, brought from another wavevector.", "The remaining notes are on the crystal's structure and ground state.", "Without a U, the gap in r²SCAN of a compound with moments on an open d shell can be several times too narrow."], "on_the_method": {"known_error": "We have no test on magnets or on bands as narrow as its electrons' and holes', whose masses depend strongly on the functional, and whose real carriers often hop as small polarons."}}, "run_times": {"this_property": ["Our DFT code, r²SCAN single point with band energies, 5 runs (24 atoms, 72 k-points, spin-polarised): from 43 s (bands at 36 k-points) to 2.4 min (bands at 320 k-points) on 16 vCPUs (Intel Xeon), summing to 7.7 min.", "BoltzTraP2, band interpolation and Boltzmann transport (24 atoms, 14 bands, 347 irreducible k-points): 7 s on 4 vCPUs (AMD EPYC).", "Together these used 2.1 vCPU-hours."]}}